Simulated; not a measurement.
{"formula": "Ag2HgSnF8", "space_group": "P2/m", "property": "band gap", "method": {"name": "HSE06, without phonons or spin–orbit coupling, but for the values that name the coupling", "program": "dft", "known_error": "In our tests on 80 compounds of Cu or Ag, HSE06 missed the measured gap by 0.35 eV on average, and was usually too narrow."}, "notes": ["The change that spin–orbit coupling makes to the gap is from HSE06 made self-consistent with it."], "values": {"band_gap_eV": 2.65, "gap_type": "direct", "valence_top_at": "Γ", "conduction_bottom_at": "Γ", "least_direct_gap_eV": 2.65, "band_gap_with_spin_orbit_eV": 2.6, "least_direct_gap_with_spin_orbit_eV": 2.6}, "structure": {"cell": {"a": 4.941, "b": 7.449, "c": 5.289, "beta": 93.52}, "sites": [["Ag", "2i", 0, 0.2542, 0], ["Hg", "1g", 0.5, 0, 0.5], ["Sn", "1h", 0.5, 0.5, 0.5], ["F", "2m", 0.1767, 0, 0.2449], ["F", "2n", 0.1667, 0.5, 0.2753], ["F", "4o", 0.3588, 0.3043, 0.7103]], "relaxed_in": "r²SCAN", "starting_structure": "a calculated one from the Alexandria database"}, "ground_state": {"method": "r²SCAN", "program": "dft", "energy_above_hull_meV_per_atom": 23, "band_gap_eV": 1.16, "band_gap_with_spin_orbit_eV": 1.12, "magnetic_order": "none"}, "run_times": {"this_property": ["HSE06 single point with band energies (12 atoms, 84 k-points, bands at 6 k-points): 24 s on 16 vCPUs (AMD EPYC).", "HSE06 single point (12 atoms, 24 k-points): 10 s on 16 vCPUs (AMD EPYC).", "HSE06+SOC single point (12 atoms, 24 k-points): 46 s on 16 vCPUs (AMD EPYC).", "Together these used 21 vCPU-minutes."]}}